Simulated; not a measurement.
{"formula": "K3Ra2AmO6", "space_group": "C2/m", "property": "refractive index and optical absorption", "method": {"name": "r²SCAN by independent particles, moved to HSE06's gap, without excitons, local fields, phonons or spin–orbit coupling", "program": "dft", "known_error": "We have no test on magnets, and in our tests on 54 other crystals with direct gaps over 1.2 eV, it missed the refractive index measured below the gap by 3% on average."}, "notes": ["Spin–orbit coupling, which is left out, splits a partly filled f shell, and may change the gap and this spectrum markedly.", "The onsets share the error of HSE06's gap. We have no test on such magnets, and in our tests on four magnetic dioxides of actinides HSE06 missed the measured gap by 0.3 eV on average.", "Coordinates of k are in the reciprocal axes of the conventional cell.", "The remaining notes are on the crystal's structure and ground state.", "Nearly all the compounds of Am and Ra from which the hull is built are copies of like elements' compounds, so a missing competing phase is likelier than usual.", "A partly filled 5f shell has several states in r²SCAN, and a calculation can end in one that is up to 0.1 eV per atom above the lowest, with another gap and another ranking of the magnetic orders. In our tests against measurement, r²SCAN bound trivalent americium too weakly, by about 0.8 eV for each Am atom, and tetravalent by 0.4. So it can make americium divalent where it really isn't.", "r²SCAN puts the filled 5f levels of americium too high and the empty ones too low, so the real gap may be much wider than r²SCAN's, as it was by 1.5 to 2 eV in our tests of three dioxides.", "With spin–orbit coupling a gap in r²SCAN is usually too narrow, so it needn't be nearer the real one than the gap without.", "r²SCAN can choose the wrong magnetic order, or give one to a crystal that really has none."], "caution": "Some of these results are doubtful; see the notes after them.", "structure": {"cell": {"a": 6.67, "b": 11.674, "c": 6.563, "beta": 109.94}, "sites": [["K", "2a", 0, 0, 0], ["K", "4g", 0, 0.3489, 0], ["Ra", "4h", 0, 0.168, 0.5], ["Am", "2d", 0, 0.5, 0.5], ["O", "4i", 0.2919, 0, 0.6925], ["O", "8j", 0.1999, 0.3665, 0.7006]], "relaxed_in": "r²SCAN", "starting_structure": "a guess, made by putting other elements into another crystal's structure, with its cell estimated from like compounds, by learned potentials and a fit to DFT's volumes"}, "values": {"refractive_index_at_long_wavelengths": 1.88, "electronic_permittivity": 3.54, "refractive_index_at_589_nm": 1.94, "refractive_index_at_589_nm_by_polarisation": {"nearly perpendicular to the ab plane": 1.89, "at 6° from a": 1.96, "along b": 1.97}, "birefringence_at_long_wavelengths": 0.067, "birefringence_at_589_nm": 0.086, "abbe_number": null, "onset_of_direct_absorption_at_1_per_μm_eV": 2.64, "onset_above_band_gap_eV": 0.07, "onset_of_direct_absorption_at_10_per_μm_eV": 4.79, "direct_absorption_at_589_nm_per_μm": 0, "efficiency_of_an_ideal_solar_cell_0.5_μm_thick_by_direct_absorption_percent": 7.4}, "ground_state": {"method": "r²SCAN", "program": "dft", "energy_above_hull_meV_per_atom": 0, "magnetic_order": "ferromagnetic", "kind_of_order_is_decided_in_this_method": false}, "notes_on_the_results": {"notes": ["Every transition is moved up by 1.34 eV, which makes the least direct gap 2.61 eV, as in HSE06. The band gap in HSE06 is 2.57 eV, and without phonons nothing is absorbed between the two.", "The transition across r²SCAN's least direct gap, at the zone-boundary point k = (0, 1, 0), is forbidden or nearly so: its Kane energy 2|p|²/m is under 0.01 eV. The first transition at that point whose mean Kane energy is 1 eV or more lies 2.58 eV higher.", "Some polarisation reaches 1 per μm at 2.63 eV, and at 2.85 eV all of them do, a spread of 0.22 eV. The first polarisation lies along b and the last nearly perpendicular to the ab plane, 90° apart.", "Up to 10 eV, the mean ε₂, smoothed by 0.1 eV, has 5 peaks, of which the lowest in energy and the most prominent are 0.33 at 2.9 eV, 0.77 at 4.1 eV, 5.6 at 5.5 eV and 2.5 at 7.6 eV.", "The mean index rises by 0.0765 from 656 to 486 nm, for an Abbe number of 12.3, which doesn't count, since the crystal absorbs at or near those wavelengths.", "Sunlight (AM1.5G) offers 5.3 mA/cm² above the band gap of 2.57 eV, of which a film 500 nm thick on a mirror, with no reflection at its front, absorbs 3.5. With only the radiative loss of a perfect absorber with that gap, a film's efficiency would be 7.4%. That is as uncertain as the absorption near the edge.", "The shift exceeds the gap that it corrects, so the strength of the absorption near the edge is uncertain. Where that absorption is strong, the index is uncertain too, even at long wavelengths. In a magnet one shift for all transitions is crude, and those within an ion's own shell, which colour many such crystals, are missing. With Am, spin–orbit coupling could lower the edge by anything from almost nothing to about 1.2 eV, and no value from this spectrum is corrected for that. If p, d or f levels of Am form a band edge, spin–orbit coupling mixes them, which can brighten a weak or forbidden transition, though not one that parity forbids, and can shrink the spread between polarisations. r²SCAN misplaces the f levels of Am, so the transitions from or to them are unreliable.", "The remaining notes are on the crystal's structure and ground state.", "The ground state's moments on americium are the spins alone, without the orbital moments that spin–orbit coupling brings. The real moments on americium, and their order, may be quite different, or they may vanish.", "The magnetic order is undecided, since the lowest states are too close to rank with confidence.", "The gap depends on the order: in r²SCAN and on the same k-points, another state, with opposed spins and no net moment, has a gap that is 0.12 eV wider."]}, "run_times": {"this_property": ["HSE06 single point with band energies, 2 runs (12 atoms, 36 k-points, bands at 5 k-points, spin-polarised): 3.2 to 3.6 min each on 32 vCPUs.", "PBEsol+U single point, 2 runs (12 atoms, 18 k-points, spin-polarised): 11 to 19 s each on 4 vCPUs (Intel Xeon).", "PBEsol+U search for the lowest filling of the orbitals (12 atoms, 18 k-points, spin-polarised, light settings): 68 s on 4 vCPUs (Intel Xeon).", "r²SCAN single point with independent-particle optics, 2 runs (12 atoms, 192 k-points, spin-polarised): 79 s (1 k-point for the optics, 40 empty bands) and 10 min (69 empty bands, k·p interpolation between the k-points) on 16 vCPUs (Intel Xeon).", "Together these used 6.8 vCPU-hours."]}}